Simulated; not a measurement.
{"formula": "Sr2Si", "space_group": "Pnma", "property": "surface energy and band edges", "of": {"face": "(1 0 0)", "termination": "Sr, with Sr at 1.38 Å beneath it as cut"}, "method": {"name": "r²SCAN on a slab, with HSE06 for the band edges that are marked so", "program": "dft", "known_error": "In our tests on ten faces, ionisation energies were on average 0.4 eV off in HSE06 and 0.8 in r²SCAN, and up to 1.1 and 1.7 too low (MgO), and seven faces' affinities 0.3 and 0.4 eV off on average, and up to 0.9 and 1.2; the surface energy is untested."}, "notes": ["The band edges are the crystal's own, and leave out the face's states in the gap.", "The cut isn't flat, but goes round some atoms.", "The Sr–Sr pairs were taken for bonds by their distances alone. Here those atoms are at most weakly bonded to each other, so those pairs are better read as contacts.", "The slab is bare and stoichiometric. A learned potential (PET-OMat) chose its cut and starting positions, from which r²SCAN relaxed it, with its middle held. A reconstruction may have been missed."], "caution": "Some of these results are doubtful; see the notes after them.", "values": {"surface_energy_J_per_m2": 0.72, "ionisation_energy_eV": 2.25, "electron_affinity_eV": 1.63, "ionisation_energy_hse06_eV": 2.32, "electron_affinity_hse06_eV": 1.51, "gap_at_face_eV": 0.28, "empty_surface_states_below_conduction_bottom_eV": 0.34, "tensile_surface_stress_averaged_over_directions_N_per_m": 0.7, "outer_atoms_move_out_from_slab_middle_A": {"Sr": -0.56}}, "structure": {"cell": {"a": 8.132, "b": 5.142, "c": 9.58}, "sites": [["Sr", "4c", 0.0187, 0.25, 0.1739], ["Sr", "4c", 0.1506, 0.25, 0.5785], ["Si", "4c", 0.2532, 0.25, 0.8985]], "relaxed_in": "r²SCAN", "starting_structure": "a measured one from the Crystallography Open Database", "slab": {"atoms": 36, "thickness_A": 24.4, "surface_cell": {"a": 5.14, "b": 9.58, "gamma": 90.0}}}, "ground_state": {"method": "r²SCAN", "program": "dft", "energy_above_hull_meV_per_atom": 0, "magnetic_order": "none"}, "notes_on_the_results": {"notes": ["Relaxing moves Sr atoms by up to 1.1 Å, so the values are of a face that has rearranged, and may no longer end as it was cut.", "The cut breaks 16.2 Sr–Sr (3.83 to 4.02 Å) and 8.1 Sr–Si (3.24 to 3.26 Å) bonds per nm², besides 8.1 Sr–Si (3.83 Å) contacts, for the two new faces together.", "Another cut of this face gives 0.63 J/m².", "The remaining notes are on the crystal's structure and ground state.", "At its size, the gap in r²SCAN is typically 20 to 40% too narrow, by our tests, and can be under half the real one."]}, "run_times": {"this_property": ["The learned potential PET-OMat, first guess at the structure, which DFT may not use (12 atoms): 11 s on 4 vCPUs (Intel Xeon).", "The learned potential PET-OMat, screening and relaxations of candidate slabs, 3 runs (at most 128 atoms): from 50 s (1 face) to 5.3 min (13 faces) on 16 vCPUs, summing to 7.0 min.", "r²SCAN relaxation in a fixed cell, 2 runs (24 atoms, 15 k-points, cell with vacuum): 29 s (6 steps) and 73 s (5 steps) on 4 vCPUs.", "r²SCAN relaxation in a fixed cell, 9 runs (cell with vacuum): from 21 s (24 atoms, 15 k-points, 6 steps) to 82 s (36 atoms, 24 k-points, 5 steps) on 16 vCPUs (AMD EPYC), summing to 6.2 min.", "r²SCAN single point, 9 runs: from 12 s (12 atoms, 90 k-points) to 56 s (24 atoms, 8 k-points, cell with vacuum) on 4 vCPUs, summing to 4.6 min.", "r²SCAN single point, 12 runs: from 15 s (24 atoms, 18 k-points, cell with vacuum) to 1.8 min (36 atoms, 55 k-points, cell with vacuum) on 16 vCPUs, summing to 8.1 min.", "r²SCAN single point with band energies, 4 runs (36 atoms, cell with vacuum): from 42 s (18 k-points, bands at 18 k-points) to 1.7 min (24 k-points, bands at 22 k-points) on 16 vCPUs (AMD EPYC), summing to 4.2 min.", "r²SCAN single point with band energies (12 atoms, 54 k-points, bands at 1 k-point): 10 s on 4 vCPUs (AMD EPYC).", "HSE06 single point with band energies (12 atoms, 54 k-points, bands at 3 k-points): 28 s on 32 vCPUs (AMD EPYC).", "HSE06 single point, 5 runs (24 atoms, 8 k-points, cell with vacuum): 5.2 to 8.4 min each on 16 vCPUs (AMD EPYC), summing to 35 min.", "Together these used 17 vCPU-hours.", "These runs were for 5 cuts of its faces together."]}}